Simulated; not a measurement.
{"layers_of": "Cl", "formula": "Cl", "series": "Only the coverage changes.", "face": "Ti₅Si₃(0001)", "about": "Part of a network of reactions for the thermal atomic layer deposition of Ti5Si3 on itself. The slab was cut from the crystal at rev-vdW-DF2's lattice (a = 7.444, c = 5.105 Å), and is 7.7 Å thick, with its lowest 53% of atoms held and Si and Ti outermost. In rev-vdW-DF2 it had the lowest surface energy of 13 endings of 3 low-index faces that aren't polar, each in its smallest cell, at chemical potentials midway between those of the film's equilibria with its two neighbouring solids. It's a magnet in rev-vdW-DF2, with up to 0.3 μB on an atom, and the learned potentials that proposed its structures take no spin. In rev-vdW-DF2's tests of this slab with Cl, CO and an adatom, a finer k-mesh than the energies' moved an energy of adsorption by up to 0.005 eV (0.2%), and more held layers by 0.08 eV (3.8%), where the percentages are of those energies' mean size. The moments lie in the slab's held underside, and the calculated crystal has none. They vary by a few μB a cell with the method and the k-mesh, at little cost in energy. r²SCAN+rVV10 would make the clean slab a stronger magnet, and 10 meV an atom lower than without spin, but that state isn't used.", "method": "Plane-wave PAW DFT in our DFT code. rev-vdW-DF2 made the structures and vibrations, from starts that learned potentials proposed, and r²SCAN+rVV10, optB88-vdW and RPBE are single points on those structures. optB88-vdW is close kin to rev-vdW-DF2, so their agreement shows little. RPBE has no dispersion, so it binds large fragments too weakly, to the slab and to each other. A star marks what is adsorbed. Energies are electronic, with no zero-point energy unless they say so. PET-MAD ran with D3 dispersion. The slab is Ti54Si36, with its lowest 48 atoms held, in a cell of 1.44 nm² by 25 Å, with a dipole correction. Its k-mesh is 2×2 shifted for structures and 3×3 shifted for energies, which are extrapolated from a Gaussian smearing of 0.2 eV. Each energy had a search for lower electronic states. rev-vdW-DF2's also tested for a magnet, and the other methods have spin only where it found one. Each layer is the lowest that was found with every copy whole and touching the slab, and with no atom of the slab over about 1.8 Å from its site. It has to repeat with the cell, so an order that doesn't fit is missed. Copies may not come within bonding distance, of about 1.25 single bonds, except by metal, Si or B atoms, or as bare P. Nothing here tests a layer against breaking up, or against a compound of the film.", "known_errors": ["Against 9 binding energies of H, O and small molecules on Ru, Rh and Ir, derived from measurements, the mean absolute error was 0.33 eV (29% of the mean size) in rev-vdW-DF2, 0.49 (43%) in r²SCAN+rVV10, 0.33 (29%) in optB88-vdW and 0.29 (25%) in RPBE. In rev-vdW-DF2, all of them were too strong. RPBE's error is mostly that of NH₃ and two alkanes, which it binds too weakly or not at all. In rev-vdW-DF2, 7 differences between them of over 0.2 eV (0.61 on average) were 25% off, and 100% had the right sign. So rev-vdW-DF2 missed our pass mark (0.2 eV and 25%, with differences under 50% off and 85% right in sign). Trends between faces are barely tested. No measured case had a halogen, a precursor or a large ligand, or was on Mo or a compound.", "Against the 7 densest layers seen in vacuum on Ru and Rh, the mean absolute error was 0.10 of a layer (17% of the mean size) in rev-vdW-DF2, 0.14 (23%) in r²SCAN+rVV10, 0.10 (17%) in optB88-vdW and 0.08 (14%) in RPBE. Ours end where one more molecule binds by under 30 kT, partly at assumed temperatures, and Cl's and Br's were 56% and 31% too dense in rev-vdW-DF2, though slow sticking may limit the measured ones. Against 2 measured falls of binding with coverage on Ru, the mean absolute error was 0.18 eV (41% of the mean size) in rev-vdW-DF2, 0.15 (34%) in r²SCAN+rVV10, 0.18 (40%) in optB88-vdW and 0.07 (16%) in RPBE. So rev-vdW-DF2 met our pass mark (20% in the layers, and 0.2 eV and 50% in the falls). No measured case was of a large ligand, or on Mo or a compound.", "For 42 random fragments and faces, a search twice as long from another seed differed by 0.010 eV a copy on average over 216 counts (4% of their mean change with coverage), and 0.24 at worst, where no atom of the slab had moved by over 0.8 Å. Where one had, it was 0.037 eV a copy on average over 69 counts (11% of their mean change with coverage), and 0.23 at worst.", "In 54 random cases with no spin in the narrower cells, VASP's r²SCAN+rVV10 gave the changes in a copy's mean energy with coverage within 0.011 eV of this program's on average (2.4% of their mean size), and 0.05 eV at worst."], "search": "At each count the learned potential PET-MAD began 64 to 96 relaxations, of ordered and random arrangements and of changes to the lowest. Another learned potential also ranked the lowest, with short anneals. DFT relaxed up to 4 of each count, and a lower one may exist.", "reaction": "½ Cl2(g) → Cl*", "how_to_read": "A further copy's energy is the mean for those added since the row before. Structures have z from the clean slab's highest atom. Only the last listed copy vibrates, with everything else still, and it needn't be a typical one.", "clean_face_in_rev-vdW-DF2": {"sides_Å": [[12.89, 0.0], [-6.45, 11.17]], "repeats_of_its_smallest_cell": 3, "work_function_eV": 4.54, "highest_atoms_Å": "Ti 4.30 7.44 -1.13; Ti 4.30 0.00 -1.13; Ti -2.15 3.72 -1.13; Ti 2.15 3.72 -1.13; Ti -4.30 7.44 -1.14; Ti 8.60 0.00 -1.13; Ti 0.00 5.57 -0.20; Ti 6.45 9.29 -0.20; Ti 6.45 1.84 -0.20; Ti 4.82 4.66 -0.20; Ti -1.62 8.38 -0.20; Ti 11.27 0.94 -0.21; Ti 1.63 8.38 -0.20; Ti 1.63 0.94 -0.20; Ti 8.08 4.66 -0.20; Si 0.00 2.87 0.00; Si 6.45 6.60 0.00; Si 0.00 10.32 0.00; Si 2.49 6.01 0.00; Si -3.96 9.73 0.00; Si 8.94 2.28 0.00; Si 3.96 9.73 0.00; Si 3.96 2.28 0.00; Si -2.49 6.01 0.00"}, "layers": [{"copies": 1, "per_nm²": 0.7, "each_further_copy_eV": {"rev-vdW-DF2": -3.69, "r²SCAN+rVV10": -3.92, "optB88-vdW": -3.68, "RPBE": -3.15, "range": "0.77 eV, 21% of their mean size (0.24 eV without RPBE)", "signs": "agree"}, "in_rev-vdW-DF2": {"copies_by_their_bonds": {"Cl to 3 Ti": 1}, "bonds_to_the_slab_Å": {"Cl–Ti": "2.50"}, "mean_bader_charge_e": -0.73, "work_function_eV": 4.52, "moment_of_the_cell_μB": {"clean": 2.07, "with_it": 3.38}, "largest_move_of_a_slab_atom_Å": 0.17, "the_last_copy's_wavenumbers_cm-1": "180 180 214", "structure_Å": "Cl 0.00 7.44 1.52"}}, {"copies": 4, "per_nm²": 2.8, "each_further_copy_eV": {"rev-vdW-DF2": -3.17, "r²SCAN+rVV10": -3.38, "optB88-vdW": -3.19, "RPBE": -2.69, "range": "0.69 eV, 22% of their mean size (0.21 eV without RPBE)", "signs": "agree"}, "mean_of_all_copies_eV": {"rev-vdW-DF2": -3.3, "r²SCAN+rVV10": -3.51, "optB88-vdW": -3.31, "RPBE": -2.81}, "in_rev-vdW-DF2": {"copies_by_their_bonds": {"Cl to 3 Ti": 3, "Cl to 1 Ti": 1}, "bonds_to_the_slab_Å": {"Cl–Ti": "2.27 to 2.57"}, "to_the_nearest_other_copy_Å": "3.22 to 6.56", "mean_bader_charge_e": -0.68, "work_function_eV": 4.84, "moment_of_the_cell_μB": {"clean": 2.07, "with_it": 1.21}, "largest_move_of_a_slab_atom_Å": 0.51, "the_last_copy_is_bonded": "Cl to 1 Ti", "the_last_copy's_wavenumbers_cm-1": "63 113 281", "structure_Å": "Cl 0.00 7.72 1.57; Cl 6.45 3.74 1.56; Cl 0.00 0.00 1.55; Cl 0.00 4.60 2.40"}}, {"copies": 6, "per_nm²": 4.2, "each_further_copy_eV": {"rev-vdW-DF2": -2.14, "r²SCAN+rVV10": -2.28, "optB88-vdW": -2.22, "RPBE": -1.81, "range": "0.47 eV, 22% of their mean size (0.14 eV without RPBE)", "signs": "agree"}, "mean_of_all_copies_eV": {"rev-vdW-DF2": -2.92, "r²SCAN+rVV10": -3.1, "optB88-vdW": -2.95, "RPBE": -2.47}, "in_rev-vdW-DF2": {"copies_by_their_bonds": {"Cl to 1 Ti": 3, "Cl to 3 Ti": 3}, "bonds_to_the_slab_Å": {"Cl–Ti": "2.26 to 2.58"}, "to_the_nearest_other_copy_Å": "3.23", "mean_bader_charge_e": -0.62, "work_function_eV": 5.4, "moment_of_the_cell_μB": {"clean": 2.07, "with_it": 1.17}, "largest_move_of_a_slab_atom_Å": 0.54, "the_last_copy_is_bonded": "Cl to 3 Ti", "the_last_copy's_wavenumbers_cm-1": "167 195 246", "structure_Å": "Cl 6.45 8.31 2.41; Cl 6.45 0.87 2.41; Cl 0.00 7.72 1.57; Cl 0.00 4.59 2.41; Cl 6.44 3.99 1.57; Cl 12.89 0.27 1.57"}}, {"copies": 8, "per_nm²": 5.6, "each_further_copy_eV": {"rev-vdW-DF2": -1.93, "r²SCAN+rVV10": -2.03, "optB88-vdW": -2.0, "RPBE": -1.51, "range": "0.52 eV, 28% of their mean size (0.10 eV without RPBE)", "signs": "agree"}, "mean_of_all_copies_eV": {"rev-vdW-DF2": -2.67, "r²SCAN+rVV10": -2.83, "optB88-vdW": -2.71, "RPBE": -2.23}, "in_rev-vdW-DF2": {"copies_by_their_bonds": {"Cl to 1 Ti": 5, "Cl to 3 Ti": 3}, "bonds_to_the_slab_Å": {"Cl–Ti": "2.24 to 2.57"}, "to_the_nearest_other_copy_Å": "3.16 to 3.22", "mean_bader_charge_e": -0.58, "work_function_eV": 5.75, "moment_of_the_cell_μB": {"clean": 2.07, "with_it": 1.16}, "largest_move_of_a_slab_atom_Å": 0.54, "the_last_copy_is_bonded": "Cl to 1 Ti", "the_last_copy's_wavenumbers_cm-1": "65 120 293", "structure_Å": "Cl 0.01 7.72 1.58; Cl 0.07 4.60 2.39; Cl 3.95 5.23 2.33; Cl 6.52 0.79 2.33; Cl 6.47 8.24 2.37; Cl 6.71 3.87 1.60; Cl 0.29 0.15 1.61; Cl 10.41 1.50 2.34"}}, {"copies": 10, "per_nm²": 6.9, "each_further_copy_eV": {"rev-vdW-DF2": -1.75, "r²SCAN+rVV10": -1.84, "optB88-vdW": -1.82, "RPBE": -1.28, "range": "0.56 eV, 33% of their mean size (0.09 eV without RPBE)", "signs": "agree"}, "mean_of_all_copies_eV": {"rev-vdW-DF2": -2.49, "r²SCAN+rVV10": -2.64, "optB88-vdW": -2.53, "RPBE": -2.04}, "in_rev-vdW-DF2": {"copies_by_their_bonds": {"Cl to 1 Ti": 6, "Cl to 3 Ti": 3, "Cl to 1 Si and 1 Ti": 1}, "bonds_to_the_slab_Å": {"Cl–Si": "2.35", "Cl–Ti": "2.24 to 2.51"}, "to_the_nearest_other_copy_Å": "3.11 to 3.18", "mean_bader_charge_e": -0.57, "work_function_eV": 5.96, "moment_of_the_cell_μB": {"clean": 2.07, "with_it": 1.17}, "largest_move_of_a_slab_atom_Å": 0.53, "the_last_copy_is_bonded": "Cl to 1 Ti", "the_last_copy's_wavenumbers_cm-1": "66 120 298", "structure_Å": "Cl 3.94 5.19 2.35; Cl -2.49 8.98 2.35; Cl 0.09 4.52 2.35; Cl 6.74 3.89 1.61; Cl 6.55 8.16 2.27; Cl 10.34 1.59 2.27; Cl 0.27 7.60 1.61; Cl 6.52 11.20 1.63; Cl 2.74 1.58 2.08; Cl 0.02 11.98 2.35"}}, {"copies": 12, "per_nm²": 8.3, "each_further_copy_eV": {"rev-vdW-DF2": -1.55, "r²SCAN+rVV10": -1.62, "optB88-vdW": -1.59, "RPBE": -1.02, "range": "0.60 eV, 42% of their mean size (0.07 eV without RPBE)", "signs": "agree"}, "mean_of_all_copies_eV": {"rev-vdW-DF2": -2.33, "r²SCAN+rVV10": -2.47, "optB88-vdW": -2.38, "RPBE": -1.87}, "in_rev-vdW-DF2": {"copies_by_their_bonds": {"Cl to 1 Ti": 6, "Cl to 1 Si and 1 Ti": 3, "Cl to 3 Ti": 3}, "bonds_to_the_slab_Å": {"Cl–Si": "2.31", "Cl–Ti": "2.26 to 2.45"}, "to_the_nearest_other_copy_Å": "3.11 to 3.13", "mean_bader_charge_e": -0.57, "work_function_eV": 6.0, "moment_of_the_cell_μB": {"clean": 2.07, "with_it": 1.16}, "largest_move_of_a_slab_atom_Å": 0.5, "the_last_copy_is_bonded": "Cl to 1 Si and 1 Ti", "the_last_copy's_wavenumbers_cm-1": "77 145 241", "structure_Å": "Cl 6.45 0.50 2.04; Cl 3.82 5.13 2.31; Cl 6.45 3.60 1.63; Cl 10.27 1.41 2.31; Cl 6.45 7.94 2.04; Cl 0.00 7.33 1.63; Cl 2.63 8.86 2.31; Cl 9.07 5.13 2.31; Cl 6.45 11.05 1.63; Cl 2.63 1.41 2.31; Cl -2.62 8.86 2.31; Cl 0.00 4.22 2.04"}}, {"copies": 14, "per_nm²": 9.7, "mean_of_all_copies_eV": {"rev-vdW-DF2": -2.12, "r²SCAN+rVV10": -2.25, "optB88-vdW": -2.16, "RPBE": -1.62}, "in_rev-vdW-DF2": {"copies_by_their_bonds": {"Cl to 1 Ti": 5, "Cl to 3 Ti": 3, "Cl to 1 Si and 2 Ti": 3, "Cl to 1 Si and 1 Ti": 2, "Cl to 1 Si": 1}, "bonds_to_the_slab_Å": {"Cl–Si": "2.11 to 2.39", "Cl–Ti": "2.25 to 2.58"}, "to_the_nearest_other_copy_Å": "2.80 to 3.15", "mean_bader_charge_e": -0.61, "work_function_eV": 5.7, "moment_of_the_cell_μB": {"clean": 2.07, "with_it": 1.07}, "largest_move_of_a_slab_atom_Å": 1.65, "the_last_copy_is_bonded": "Cl to 1 Si and 1 Ti", "the_last_copy's_wavenumbers_cm-1": "121 213 302", "structure_Å": "Cl 6.56 11.25 1.71; Cl 6.65 0.54 2.16; Cl -0.18 7.40 1.51; Cl 6.03 3.44 1.53; Cl -3.05 7.51 3.03; Cl 1.04 3.91 1.23; Cl 3.85 5.46 2.18; Cl -1.88 4.82 1.34; Cl 10.28 1.49 2.40; Cl 6.31 8.19 2.41; Cl 2.46 8.84 2.31; Cl -2.50 10.07 1.20; Cl 2.88 1.63 2.03; Cl 8.20 5.02 2.35"}}, {"copies": 16, "per_nm²": 11.1, "mean_of_all_copies_eV": {"rev-vdW-DF2": -1.99, "r²SCAN+rVV10": -2.11, "optB88-vdW": -2.01, "RPBE": -1.42}, "in_rev-vdW-DF2": {"copies_by_their_bonds": {"Cl to 1 Si and 2 Ti": 5, "Cl to 1 Si and 1 Ti": 5, "Cl to 1 Ti": 4, "Cl to 3 Ti": 1, "Cl to 6 Ti": 1}, "bonds_to_the_slab_Å": {"Cl–Si": "2.17 to 2.54", "Cl–Ti": "2.21 to 2.75"}, "to_the_nearest_other_copy_Å": "2.98 to 4.08", "mean_bader_charge_e": -0.62, "work_function_eV": 5.62, "moment_of_the_cell_μB": {"clean": 2.07, "with_it": 1.09}, "largest_move_of_a_slab_atom_Å": 0.45, "the_last_copy_is_bonded": "Cl to 1 Si and 2 Ti", "the_last_copy's_wavenumbers_cm-1": "193 257 267", "structure_Å": "Cl 9.73 3.53 1.33; Cl 1.64 6.46 1.69; Cl 8.22 6.47 1.47; Cl 3.03 9.17 2.22; Cl 6.60 3.78 1.46; Cl 11.11 0.90 2.39; Cl 6.52 9.20 2.31; Cl 3.62 3.49 1.91; Cl 5.04 6.33 1.83; Cl 1.75 0.92 2.31; Cl 12.87 0.03 -1.26; Cl 6.40 0.92 2.28; Cl -2.94 9.27 2.12; Cl -1.56 6.48 1.66; Cl 0.05 3.89 2.15; Cl 0.04 9.10 1.68"}}, {"copies": 18, "per_nm²": 12.5, "mean_of_all_copies_eV": {"rev-vdW-DF2": -1.81, "r²SCAN+rVV10": -1.92, "optB88-vdW": -1.83, "RPBE": -1.23}, "in_rev-vdW-DF2": {"copies_by_their_bonds": {"Cl to 1 Ti": 6, "Cl to 1 Si and 3 Ti": 4, "Cl to 1 Si and 2 Ti": 3, "Cl to 1 Si and 1 Ti": 3, "Cl to 6 Ti": 1, "Cl to 3 Ti": 1}, "bonds_to_the_slab_Å": {"Cl–Si": "2.16 to 2.71", "Cl–Ti": "2.24 to 2.81"}, "to_the_nearest_other_copy_Å": "2.78 to 3.96", "mean_bader_charge_e": -0.61, "work_function_eV": 5.96, "moment_of_the_cell_μB": {"clean": 2.07, "with_it": 1.04}, "largest_move_of_a_slab_atom_Å": 0.93, "the_last_copy_is_bonded": "Cl to 1 Si and 1 Ti", "the_last_copy's_wavenumbers_cm-1": "173 177 258", "structure_Å": "Cl -1.49 6.49 1.73; Cl 10.03 3.46 1.52; Cl 11.44 0.84 2.69; Cl 1.77 0.75 2.42; Cl 4.11 5.07 2.65; Cl -6.51 11.20 -1.02; Cl 8.33 6.03 2.16; Cl 0.08 9.21 1.73; Cl 8.47 0.76 1.51; Cl 5.39 0.94 2.15; Cl -2.92 9.13 2.28; Cl 3.15 9.07 2.13; Cl 6.58 3.65 1.61; Cl 6.68 9.26 2.42; Cl 5.29 7.08 1.12; Cl 2.96 3.05 1.12; Cl 1.55 6.55 1.68; Cl 0.17 3.91 2.14"}}], "denser_layers": "With 20 copies DFT's relaxations left no such layer: one of the slab's atoms left its site (1 start). So the last row is where the search ended, and a real layer may saturate before or after it.", "lower_structures": ["In rev-vdW-DF2, with 18 in the cell, a start in which one of the slab's atoms left its site ended 4.37 eV a cell lower, so that layer is at best metastable."], "whether_the_methods_agree_on_further_copies": {"margin_eV": 0.05, "on_each_member's_sign": {"agree": 6, "disagree": 0}, "on_each_pair's_order": {"agree": 15, "disagree": 0}}, "doubts": ["Some of these results are doubtful; see the notes after them."], "notes_on_the_results": {"doubts": ["The layer of 1 has no spin in r²SCAN+rVV10, which would make the slab a stronger magnet. Its energy includes rev-vdW-DF2's change with spin less the clean slab's, of -0.03 eV.", "The layer of 1 had the program's warning on its electronic state: changed order, unconfirmed state.", "The layer of 4 has no spin in r²SCAN+rVV10, which would make the slab a stronger magnet. Its energy includes rev-vdW-DF2's change with spin less the clean slab's, of 0.00 eV.", "The layer of 4 had the program's warning on its electronic state: unconfirmed state.", "The layer of 6 has no spin in r²SCAN+rVV10, which would make the slab a stronger magnet. Its energy includes rev-vdW-DF2's change with spin less the clean slab's, of -0.01 eV.", "The layer of 8 has no spin in r²SCAN+rVV10, which would make the slab a stronger magnet. Its energy includes rev-vdW-DF2's change with spin less the clean slab's, of -0.01 eV.", "The layer of 10 has no spin in r²SCAN+rVV10, which would make the slab a stronger magnet. Its energy includes rev-vdW-DF2's change with spin less the clean slab's, of -0.01 eV.", "The layer of 12 has no spin in r²SCAN+rVV10, which would make the slab a stronger magnet. Its energy includes rev-vdW-DF2's change with spin less the clean slab's, of -0.01 eV.", "The layer of 14 has no spin in r²SCAN+rVV10, which would make the slab a stronger magnet. Its energy includes rev-vdW-DF2's change with spin less the clean slab's, of -0.01 eV.", "The layer of 14 had the program's warning on its electronic state: unconfirmed state.", "The layer of 16 has no spin in r²SCAN+rVV10, which would make the slab a stronger magnet. Its energy includes rev-vdW-DF2's change with spin less the clean slab's, of -0.01 eV.", "The layer of 16 had the program's warning on its electronic state: unconfirmed state.", "The layer of 18 has no spin in r²SCAN+rVV10, which would make the slab a stronger magnet. Its energy includes rev-vdW-DF2's change with spin less the clean slab's, of -0.01 eV.", "The layer of 18 had the program's warning on its electronic state: unconfirmed state.", "With 14, 18 in the cell, atoms of the slab move by up to 1.6 Å, which the listed structures don't show. So those energies include a lifting of atoms or a rebuilding of the face, which wasn't searched for itself. They can lie several eV a cell above the lowest, so no further copy's energy is listed between such a row and the next."]}, "run_times": ["a search for a fragment's layers with the learned potential PET-MAD (110 atoms): 4,648 s on 16 vCPUs (Intel Xeon).", "anneals by molecular dynamics, and relaxations with a learned potential, and not DFT, 10 runs (91 to 110 atoms): 87 to 131 s each on one shared H100.", "relaxations with a learned potential, and not DFT, 10 runs (91 to 110 atoms): 1 to 4 s each on one shared H100.", "rev-vdW-DF2 relaxation of a slab in our DFT code, 34 runs (90 to 110 atoms): 315 to 2,654 s each on 16 vCPUs (AMD EPYC, Intel Xeon).", "rev-vdW-DF2 single point on a slab in our DFT code, with a search for lower electronic states, 17 runs (90 to 108 atoms): 38 to 9,352 s each on 16 vCPUs (AMD EPYC, Intel Xeon).", "r²SCAN+rVV10 single point on a slab in our DFT code, with a search for lower electronic states, 10 runs (90 to 108 atoms): 155 to 441 s each on 16 vCPUs (AMD EPYC, Intel Xeon).", "optB88-vdW single point on a slab in our DFT code, with a search for lower electronic states, 6 runs (90 to 100 atoms): 833 to 1,911 s each on 16 vCPUs (AMD EPYC, Intel Xeon).", "RPBE single point on a slab in our DFT code, with a search for lower electronic states, 6 runs (90 to 100 atoms): 702 to 1,421 s each on 16 vCPUs (AMD EPYC, Intel Xeon).", "rev-vdW-DF2 force constants of an adsorbate by finite differences in our DFT code, 9 runs (91 to 108 atoms): 329 to 980 s each on 16 vCPUs (AMD EPYC, Intel Xeon).", "rev-vdW-DF2 single point on a slab in our DFT code, with a search for lower electronic states, 4 runs (102 to 108 atoms): 685 to 1,400 s each on 32 vCPUs (AMD EPYC, Intel Xeon).", "optB88-vdW single point on a slab in our DFT code, with a search for lower electronic states, 4 runs (102 to 108 atoms): 360 to 1,312 s each on 32 vCPUs (AMD EPYC, Intel Xeon).", "RPBE single point on a slab in our DFT code, with a search for lower electronic states, 4 runs (102 to 108 atoms): 434 to 781 s each on 32 vCPUs (AMD EPYC)."]}